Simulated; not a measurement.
{"formula": "CuPO3", "space_group": "Pbcm", "property": "effective masses", "method": {"name": "r²SCAN+rVV10 without spin–orbit coupling or phonons, as the bare bands' conductivity masses, averaged over each edge's carriers at 300 K", "program": "The DFT code and BoltzTraP2 26.3.1"}, "notes": ["The layers lie in the bc plane.", "A carrier's mass is the harmonic mean over directions.", "The distance to the next band is the least at one k-point, among the states within 0.1 eV of the edge.", "The remaining notes are on the crystal's structure and ground state.", "r²SCAN binds monovalent Cu in oxides too weakly against divalent Cu and the metal, by about 0.1 eV for each Cu atom in our test against measurement. So it makes Cu₂O unstable against CuO and Cu, though the real one is stable.", "r²SCAN+rVV10 puts Cu's and Ag's filled d levels too high, so such a compound's gap is typically 0.8 to 1.5 eV too narrow, and can close."], "caution": "Some of these results are doubtful; see the notes after them.", "structure": {"cell": {"a": 5.041, "b": 9.795, "c": 5.123}, "sites": [["Cu", "4d", 0.0656, 0.0514, 0.25], ["P", "4d", 0.3929, 0.7896, 0.25], ["O", "4c", 0.4241, 0.25, 0], ["O", "4d", 0.158, 0.6984, 0.25], ["O", "4d", 0.3577, 0.9405, 0.25]], "relaxed_in": "r²SCAN+rVV10", "starting_structure": "a calculated one from the Alexandria database"}, "values": {"electron_mass_mₑ": 0.82, "electron_masses_by_direction_mₑ": {"along b": 0.77, "along c": 0.77, "along a": 0.94}, "electron_mass_within_layers_mₑ": 0.77, "electron_density_of_states_mass_mₑ": 0.81, "effective_density_of_conduction_states_at_300_K_per_cm3": 1.8e+19, "conduction_bottom_at": "Γ", "distance_to_the_next_conduction_band_eV": 0.86, "hole_mass_mₑ": 3.6, "hole_masses_by_direction_mₑ": {"along c": 2.2, "along b": 3.3, "along a": 14}, "hole_mass_within_layers_mₑ": 2.6, "hole_density_of_states_mass_mₑ": 4.1, "effective_density_of_valence_states_at_300_K_per_cm3": 2.1e+20, "valence_top_at": "Γ", "distance_to_the_next_valence_band_eV": 0.06}, "ground_state": {"method": "r²SCAN+rVV10", "program": "dft", "energy_above_hull_meV_per_atom": 154, "magnetic_order": "none"}, "notes_on_the_results": {"notes": ["The gap of these bands, 2.00 eV, is well under HSE06's with spin–orbit coupling, 3.36, so their edges may be other states than the real ones, or have other shapes.", "The remaining notes are on the crystal's structure and ground state.", "The crystal's relaxation began in space group P2_1/c with 20 atoms in the primitive cell, and ended within 0.03 Å of the higher symmetry of space group Pbcm.", "Another structure of this formula, one from the Materials Project in space group R-3, lies 60 meV per atom below the crystal."], "on_the_method": {"known_error": "We have no test on bands as narrow as its holes', whose masses depend strongly on the functional, and whose real carriers often hop as small polarons."}}, "run_times": {"this_property": ["r²SCAN+rVV10 single point with band energies, 5 runs (20 atoms, 48 k-points): from 13 s to 40 s (both of those: bands at 320 k-points) on 16 vCPUs, summing to 2.1 min.", "BoltzTraP2, band interpolation and Boltzmann transport (20 atoms, 4 bands, 576 irreducible k-points): 4 s on 4 vCPUs (AMD EPYC).", "Together these used 34 vCPU-minutes."]}}